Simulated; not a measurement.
{"formula": "TlSrPS4", "space_group": "Pnma", "property": "refractive index and optical absorption", "method": {"name": "r²SCAN+rVV10 by independent particles, moved to HSE06's gap, without excitons, local fields, phonons or spin–orbit coupling", "program": "dft", "known_error": "In our tests on 54 crystals with direct gaps over 1.2 eV, it missed the refractive index measured below the gap by 3% on average, while Abbe numbers were about a quarter too high, and absorption near the edge was often only half the measured."}, "notes": ["Local fields, which are strong in a molecule or a molecular ion, would lower the index most along its bonds, and can halve the birefringence. If p, d or f levels of Tl form a band edge, spin–orbit coupling mixes them, which can brighten a weak or forbidden transition, though not one that parity forbids, and can shrink the spread between polarisations.", "The onsets share the error of HSE06's gap. In our tests on 150 semiconductors to which it gave 1 to 4 eV, HSE06 missed the measured gap by 0.3 eV on average, and was up to about 1 eV too narrow in ionic ones.", "The remaining notes are on the crystal's structure and ground state.", "The gap in r²SCAN+rVV10 is typically 20 to 30% too narrow, by our tests.", "With spin–orbit coupling a gap in r²SCAN+rVV10 is usually too narrow, so it needn't be nearer the real one than the gap without."], "caution": "Some of these results are doubtful; see the notes after them.", "values": {"refractive_index_at_long_wavelengths": 2.3, "electronic_permittivity": 5.29, "refractive_index_at_589_nm": 2.41, "refractive_index_at_589_nm_by_polarisation": {"along a": 2.35, "along b": 2.42, "along c": 2.46}, "birefringence_at_long_wavelengths": 0.081, "birefringence_at_589_nm": 0.102, "abbe_number": 16, "onset_of_direct_absorption_at_1_per_μm_eV": 3.36, "onset_above_band_gap_eV": 0.5, "onset_of_direct_absorption_at_10_per_μm_eV": 4.05, "direct_absorption_at_589_nm_per_μm": 0, "efficiency_of_an_ideal_solar_cell_0.5_μm_thick_by_direct_absorption_percent": 2.2}, "structure": {"cell": {"a": 12.415, "b": 6.585, "c": 8.667}, "sites": [["Tl", "4c", 0.1057, 0.25, 0.1256], ["Sr", "4c", 0.1373, 0.25, 0.6094], ["P", "4c", 0.3486, 0.25, 0.8754], ["S", "4c", 0.432, 0.25, 0.0786], ["S", "4c", 0.4452, 0.25, 0.6853], ["S", "8d", 0.2489, 0.0019, 0.8655]], "relaxed_in": "r²SCAN+rVV10", "starting_structure": "a measured one from the Crystallography Open Database"}, "ground_state": {"method": "r²SCAN+rVV10", "program": "dft", "energy_above_hull_meV_per_atom": 0, "magnetic_order": "none"}, "notes_on_the_results": {"notes": ["Every transition is moved up by 0.65 eV, which makes the least direct gap 2.85 eV, as in HSE06. That is also its band gap.", "The transition across r²SCAN+rVV10's least direct gap, at Γ, is forbidden or nearly so: its Kane energy 2|p|²/m is under 0.01 eV. The first transition at that point whose mean Kane energy is 1 eV or more lies 1.57 eV higher.", "Direct absorption that is under 1 per μm, but can still matter in a thick piece, begins at the least direct gap of 2.85 eV.", "Some polarisation reaches 1 per μm at 3.20 eV, and at 3.66 eV all of them do, a spread of 0.46 eV. By axis, it is first reached at 3.66 eV along a, 3.20 eV along b and 3.49 eV along c.", "Up to 10 eV, the mean ε₂, smoothed, has peaks of 7.2 at 5.5 eV and 8.3 at 7.3 eV.", "Sunlight (AM1.5G) offers 2.7 mA/cm² above the band gap of 2.85 eV, of which a film 500 nm thick on a mirror, with no reflection at its front, absorbs 0.9. With only the radiative loss of a perfect absorber with that gap, a film's efficiency would be 2.2%.", "Spin–orbit coupling, which is left out, narrows the least direct gap by 0.12 eV, and may move the onsets by as much. The Abbe number would be lower, with the edge so near to blue light."]}, "run_times": {"this_property": ["HSE06 single point with band energies (28 atoms, 18 k-points, bands at 6 k-points): 76 s on 32 vCPUs (AMD EPYC).", "r²SCAN+rVV10 single point with independent-particle optics, 2 runs (28 atoms, 36 k-points): 26 s (1 k-point for the optics, 69 empty bands) and 8.8 min (148 empty bands) on 16 vCPUs (AMD EPYC).", "Together these used 3.1 vCPU-hours."]}}